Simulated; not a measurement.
{"formula": "BaCo2O4", "space_group": "Pmmn", "property": "effective masses", "method": {"name": "r²SCAN+U without spin–orbit coupling or phonons, as the bare bands' conductivity masses, averaged over each edge's carriers at 300 K", "program": "The DFT code and BoltzTraP2 26.3.1"}, "notes": ["A carrier's mass is the harmonic mean over directions.", "The distance to the next band is the least at one k-point, among the states within 0.1 eV of the edge.", "Coordinates of k are in the reciprocal axes of the conventional cell.", "The remaining notes are on the crystal's structure and ground state.", "In a compound of low-spin Fe, Co or Ni without moments, the gap in r²SCAN+U can be too wide as well as too narrow."], "caution": "Some of these results are doubtful; see the notes after them.", "structure": {"origin_choice": 2, "cell": {"a": 5.736, "b": 12.08, "c": 4.984}, "sites": [["Ba", "2a", 0.25, 0.25, 0.1276], ["Ba", "2b", 0.25, 0.75, 0.4452], ["Co", "4c", 0, 0, 0], ["Co", "4e", 0.25, 0.0022, 0.4993], ["O", "4e", 0.25, 0.0822, 0.8263], ["O", "4e", 0.25, 0.579, 0.1616], ["O", "8g", 0.0021, 0.583, 0.666]], "relaxed_in": "r²SCAN+U (U = 2.3 eV on Co)", "starting_structure": "a guess, made by putting other elements into another crystal's structure, and relaxing or resizing it with learned potentials"}, "values": {"electron_mass_mₑ": 1.1, "electron_masses_by_direction_mₑ": {"along c": 0.84, "along b": 0.99, "along a": 1.7}, "electron_density_of_states_mass_mₑ": 1.1, "effective_density_of_conduction_states_at_300_K_per_cm3": 2.8e+19, "conduction_bottom_at": "Γ", "distance_to_the_next_conduction_band_eV": 0.12, "hole_mass_mₑ": 3.3, "hole_masses_by_direction_mₑ": {"along a": 2.8, "along c": 3.5, "along b": 3.8}, "hole_density_of_states_mass_mₑ": 9.5, "effective_density_of_valence_states_at_300_K_per_cm3": 7.3e+20, "valence_top_at": "near k = (0.32, 0, 0.12)", "distance_to_the_next_valence_band_eV": 0.0}, "ground_state": {"method": "r²SCAN+U", "program": "dft", "energy_above_hull_meV_per_atom": 14, "magnetic_order": "none"}, "notes_on_the_results": {"on_the_method": {"known_error": "We have no test on bands as narrow as its holes', whose masses depend strongly on the functional and the U, and whose real carriers often hop as small polarons."}}, "run_times": {"this_property": ["r²SCAN+U single point with band energies, 7 runs (28 atoms, 120 k-points): from 20 s (bands at 1 k-point) to 1.9 min (bands at 320 k-points) on 16 vCPUs (AMD EPYC), summing to 6.9 min.", "BoltzTraP2, band interpolation and Boltzmann transport (28 atoms, 16 bands, 705 irreducible k-points): 19 s on 4 vCPUs (AMD EPYC).", "Together these used 1.9 vCPU-hours."]}}